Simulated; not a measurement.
{"formula": "HfTaCr4", "space_group": "F-43m", "property": "optical response and colour of a metal", "method": {"name": "r²SCAN", "program": "dft", "known_error": "In our tests on 21 metals, its reflectance near 633 nm missed the measured one by 4 percentage points in the median, but by 19 to 28 in copper, TiN and AuAl₂, and in an earlier test by 38 in VN."}, "notes": ["The spectrum is that of independent particles, without local fields or spin–orbit coupling. The free electrons' damping isn't calculated, but taken as 0.1 eV. The transitions between bands are smeared by 0.1 eV, and their lifetimes, which would smooth peaks and dips, are left out.", "A reflectance is a flat surface's at normal incidence, and the colour is that of its mirror reflection in daylight. They and ε are means over polarisations. The film is free-standing and has that mean ε, and the sunlight is AM1.5G. The sphere is far smaller than the wavelength, and a value for a range is a mean over photon energy.", "The lowest plasmon is taken as the first energy at which ε₁ rises through zero with an ε₂ under 2, or under 5 if that zero is sharp. The strongest peak of energy loss can lie far higher. Over 8 eV ε₁ often grazes zero, so the plasmon can be many eV wide, and another zero could have counted. Its energy hasn't been tested against measurement.", "The remaining notes are on the crystal's structure and ground state.", "r²SCAN puts the magnetic metals Cr, Fe and Co too low in energy beside many of their compounds, so one that has been made can seem unstable, most of all where that element is among its competing phases."], "values": {"unscreened_plasma_energy_of_free_electrons_eV": 4.48, "lowest_plasmon_eV": 10.2, "interband_onset_eV": null, "reflectance_percent": {"450 nm": 64, "550 nm": 66, "633 nm": 66, "650 nm": 67}, "permittivity_at_633_nm": {"ε1": 2.9, "ε2": 50}, "interband_ε2": {"0.5 eV": 15, "0.75 eV": 20, "1 eV": 26, "1.25 eV": 33, "1.5 eV": 44, "2 eV": 48, "3 eV": 20, "5 eV": 7.8}, "colour_CIELAB": {"L*": 85, "a*": -1, "b*": 2, "C*": 2}, "sunlight_absorbed_by_an_opaque_piece_percent": 38, "daylight_through_a_10_nm_film_percent": 9, "absorption_of_a_small_sphere_in_water_um2_per_um3": {"400 to 700 nm": 8.5, "700 to 1350 nm": 2.2}, "mean_interband_ε2_from_800_to_2500_nm": 28}, "structure": {"cell": {"a": 6.97}, "sites": [["Hf", "4a", 0, 0, 0], ["Ta", "4c", 0.25, 0.25, 0.25], ["Cr", "16e", 0.6248, 0.6248, 0.6248]], "relaxed_in": "r²SCAN", "starting_structure": "a calculated one, made by putting other elements into a structure from the Materials Project or the Crystallography Open Database and relaxing it with the learned potential PET-OMat"}, "ground_state": {"method": "r²SCAN", "program": "dft", "energy_above_hull_meV_per_atom": 66, "magnetic_order": "none"}, "notes_on_the_results": {"notes": ["The mean ε₁ first rises through zero at 0.64 eV, but with an ε₂ of 26 that is too damped to count as a plasmon. The lowest zero that is sharp, or has little loss, is the plasmon at 10.20 eV.", "Up to 8 eV, the mean ε₂ of the transitions between bands has local peaks of 55 at 1.8 eV and 8.8 at 5.8 eV. It is already over 1 at 0.3 eV, the lowest energy that is looked at, so no onset is given. A clear window, in which it stays under 1 just above the plasmon, is looked for only where the plasmon lies under 5 eV.", "The absorption of a small sphere of it in water has no strong, clear peak between 0.5 and 5 eV, but rises to 58 μm² per μm³ by 5 eV. The sphere's plasmon needs ε₁ near −3.5 and a small ε₂."]}, "run_times": {"this_property": ["r²SCAN single point with independent-particle optics (6 atoms, 9×9×9 k-mesh, 106 bands, k·p interpolation between the k-points): 41 s on 4 vCPUs (AMD EPYC)."]}}